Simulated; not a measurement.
{"formula": "Ba5SrPt4", "space_group": "C2/m", "property": "magnetic ground state among collinear orders", "method": {"name": "r²SCAN", "program": "dft", "known_error": "On metals with no moment on V to Ni or in an f shell in our tests, it told rightly whether a magnet has a net moment or is an antiferromagnet in 4 of 7, gave moments to 7 of 18 that have no magnetic order, and made weak magnets' moments several times too large. Its competing phases and elements may have used any of our builds. Put on one zero, their energies agreed within 0.13 meV per atom in nine of ten, but about one magnetic run in fifty ended in another state."}, "notes": ["The values with spin–orbit coupling rest on a further run, with no atom moved and the spins started along c. All the others leave it out."], "caution": "Some of these results are doubtful; see the notes after them.", "structure": {"cell": {"a": 19.588, "b": 4.529, "c": 8.974, "beta": 103.91}, "sites": [["Ba", "2a", 0, 0, 0], ["Ba", "4i", 0.3353, 0, 0.6447], ["Ba", "4i", 0.3413, 0, 0.1826], ["Sr", "2c", 0, 0, 0.5], ["Pt", "4i", 0.1677, 0, 0.5946], ["Pt", "4i", 0.499, 0, 0.75]], "relaxed_in": "r²SCAN", "starting_structure": "a calculated one from the Alexandria database"}, "values": {"magnetic_order": "ferromagnetic", "kind_of_order_is_decided_in_this_method": false, "net_moment_μB_per_formula_unit": 0.6, "magnetisation_T": 0.018, "spin_polarisation_at_fermi_level_percent": -21, "with_spin_orbit": {"net_spin_moment_μB_per_formula_unit": 0.6}, "without_it_on_the_same_k_points": {"net_spin_moment_μB_per_formula_unit": 0.61}, "list_of_orders": [{"order": "parallel spins", "energy_meV_per_magnetic_atom": -11.3}, {"order": "no moments", "energy_meV_per_magnetic_atom": 0}]}, "ground_state": {"method": "r²SCAN", "program": "dft", "energy_above_hull_meV_per_atom": 53}, "notes_on_the_results": {"notes": ["By their coarse meshes of k-points, the list's energies can be several meV off.", "The polarisation is averaged over about 0.1 eV, and is negative since it favours the minority spin.", "The magnetic order is undecided, since no order with opposed spins was tried. The values are for parallel spins. The moment lies between the atoms. DFT often gives a metal weak moments that the real one lacks, so this one's may not be real.", "This is the lowest state found from two collinear starts. The list's distances and energies, per magnetic atom, are from rougher runs with fewer k-points, on the structure relaxed from parallel spins. With the two compared states relaxed and with the full k-points, the best other state lies 10.4 meV per magnetic atom higher. Most of the moment lies outside the spheres of the atoms that count as magnetic, so these energies aren't couplings between those atoms' spins. The atoms that count as magnetic here are half of the Pt."]}}